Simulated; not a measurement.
{"material": "amorphous Ge₃₄As₁₀Se₃₀Te₂₆", "nominal_atomic_percent": {"As": 10.0, "Ge": 34.0, "Se": 30.0, "Te": 26.0}, "how_its_cells_were_made": "A learned potential (a NEP) cooled 6 melts of about 100 atoms (starting temperature 1200 K) at 0.7 K/ps, under 0.3 GPa, and another, PET-MAD, annealed them. VASP, in r²SCAN+rVV10 without spin, then relaxed each glass's atoms and volume at 0 K. The melts were cooled under a load, which was chosen to bring six trial glasses near their measured densities. So fast a quench leaves more disorder than a real glass has, and the composition may really crystallise or unmix.", "cell": "Number 4 of 6. One cell's values scatter about the glass's.", "atoms_in_the_cell": {"As": 10, "Ge": 34, "Se": 30, "Te": 26}, "structure": {"method": "A learned potential's quench, last relaxed in r²SCAN+rVV10 by our DFT code.", "cubic_cell_side_angstrom": 14.325, "positions_angstrom": {"As": [[4.75, 4.01, 13.56], [7.35, 5.89, 0.58], [9.43, 2.56, 5.53], [13.61, 4.94, 6.16], [5.43, 3.6, 5.85], [5.63, 9.3, 3.37], [1.73, 5.5, 6.62], [0.99, 2.65, 9.08], [8.8, 3.37, 3.29], [5.02, 1.62, 2.52]], "Ge": [[10.31, 11.19, 8.13], [9.48, 12.54, 12.65], [12.16, 3.11, 0.54], [9.7, 4.21, 8.86], [2.36, 10.24, 12.03], [13.18, 5.62, 8.49], [12.81, 8.82, 5.86], [12.22, 0.09, 2.87], [11.05, 9.15, 11.88], [0.54, 13.02, 10.18], [1.42, 10.35, 2.39], [13.45, 6.14, 13.75], [6.73, 6.8, 8.89], [9.63, 9.79, 3.21], [6.36, 3.44, 3.57], [3.76, 14.0, 8.17], [0.19, 7.37, 1.28], [4.9, 6.99, 5.84], [0.07, 2.68, 6.72], [2.32, 13.54, 13.92], [7.03, 13.63, 9.82], [12.14, 7.51, 3.72], [1.51, 7.87, 7.37], [1.68, 13.91, 3.36], [8.98, 1.09, 2.33], [6.72, 9.87, 7.74], [8.6, 9.73, 0.91], [3.46, 8.54, 9.03], [6.13, 12.07, 1.51], [11.88, 0.95, 8.63], [4.7, 12.88, 13.88], [4.18, 1.64, 4.95], [10.58, 1.14, 0.23], [3.93, 1.54, 11.28]], "Se": [[13.48, 8.06, 8.19], [9.77, 0.59, 12.4], [4.81, 12.43, 9.56], [11.37, 5.43, 10.04], [4.42, 1.83, 8.95], [12.16, 13.74, 0.62], [11.12, 10.58, 5.95], [13.33, 1.93, 10.22], [11.56, 11.31, 12.73], [7.51, 10.57, 4.16], [2.8, 6.28, 4.63], [8.01, 11.7, 11.08], [6.2, 9.27, 0.98], [13.78, 13.07, 3.96], [12.61, 1.14, 6.41], [1.49, 0.77, 1.15], [4.59, 10.83, 12.64], [2.35, 8.32, 1.41], [4.44, 6.19, 8.28], [12.48, 2.5, 2.9], [6.81, 0.01, 2.85], [8.66, 12.19, 0.54], [10.11, 13.93, 3.87], [1.4, 13.9, 8.0], [3.39, 3.84, 11.63], [1.64, 10.84, 9.85], [4.51, 13.8, 5.9], [1.89, 0.37, 11.8], [9.71, 1.8, 9.11], [0.82, 5.03, 9.71]], "Te": [[2.48, 7.65, 11.7], [8.02, 7.78, 6.81], [8.92, 8.24, 13.12], [10.26, 8.92, 9.38], [12.7, 9.21, 1.8], [5.53, 6.47, 13.07], [11.0, 5.38, 0.02], [6.31, 8.98, 10.22], [13.91, 5.68, 3.18], [0.76, 11.45, 13.75], [7.68, 4.89, 10.39], [3.03, 4.45, 1.25], [1.62, 2.25, 4.53], [7.26, 2.07, 6.89], [8.12, 3.52, 14.21], [13.49, 8.06, 11.89], [4.45, 9.76, 6.45], [3.89, 11.4, 3.14], [5.89, 0.6, 12.68], [7.93, 12.21, 7.38], [5.35, 5.62, 2.45], [0.18, 3.7, 13.67], [9.6, 7.1, 3.42], [0.92, 9.69, 5.48], [9.84, 5.03, 6.39], [11.84, 12.81, 9.52]]}}, "density": {"method": "The volume that VASP's r²SCAN+rVV10 gave after the learned potential's quench.", "known_error": "It was about 4% under the measured density in 32 chalcogenide glasses and films.", "g_per_cm3": 5.03}, "thermal_conductivity": {"method": "Calculated by the harmonic theory of Allen and Feldman, in r²SCAN+rVV10 without spin, by our plane-wave PAW DFT code. That relaxed the cell's atoms again at its volume, to 0.003 eV/Å, and found its force constants by perturbation theory, at 300 eV and Γ. They were interpolated to 4×4×4 wavevectors. The long-ranged forces of the Born charges are left out in this cell, where the filled and empty levels at that k-point, which may be a defect's, lie within 0.5 eV, and the levels there are smeared by 0.05 eV. A mode's diffusivity sums its couplings to the others by the heat flux, and we gave that sum's delta function a Gaussian's standard deviation of 0.36 meV, which is four spacings of the lower half of the modes. The modes have Bose–Einstein statistics, and the structure is frozen at every temperature. Anharmonicity, the long free paths of sound waves, any electrons' heat and a film's interfaces are left out.", "known_error": "It usually reads low, and it failed its check on changes. For about 35 chalcogenide glasses and films at room temperature, it gave a median of about 0.75 of the measured value, and 0.6 to 1.15 for eight in ten. Most bulk selenides read about 0.7, as did Ge₂Sb₂Te₅, the best-measured film, while one laboratory's films and two Te-rich glasses mostly read high. It followed the changes among bulk Ge–Ga–Se glasses, but among like tellurides it did worse than assuming none. Other temperatures are unchecked, and many such glasses soften or crystallise below 600 K.", "at_300_k_w_per_m_k": 0.159, "along_x_y_and_z_at_300_k_w_per_m_k": [0.183, 0.139, 0.155], "by_temperature_w_per_m_k": {"100 K": 0.146, "150 K": 0.154, "200 K": 0.157, "250 K": 0.158, "300 K": 0.159, "400 K": 0.16, "500 K": 0.16, "600 K": 0.16}}, "run_times": ["r²SCAN+rVV10 relaxation, perturbation theory and Allen–Feldman sums in our DFT code (100 atoms): 937 s on 16 vCPUs (AMD EPYC)."]}